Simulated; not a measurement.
{"title": "A matched pair for the selective deposition of Ru: Ru(EtCp)(NC₄H₄), with no inhibitor, on TiSi₂(001) and on SiO₂", "precursor": "Ru(EtCp)(NC₄H₄) [(ethylcyclopentadienyl)(pyrrolyl)ruthenium]", "co-reactant": "H₂ [hydrogen]", "series": ["Selective deposition: Ru(EtCp)(NC₄H₄) [(ethylcyclopentadienyl)(pyrrolyl)ruthenium], with no inhibitor, on two surfaces. The first is each member in turn, and the second is amorphous SiO₂ with 4.1 OH per nm²", "Selective deposition: each precursor, with no inhibitor, on two surfaces. The first is bare C54-TiSi₂(001), and the second is amorphous SiO₂ with 4.1 OH per nm²"], "method": "Plane-wave PAW DFT, on periodic slabs. Learned potentials quenched any glass and proposed the poses and paths, and r²SCAN+rVV10 refined the lowest, so it gives the structures, bond lengths and charges. The other functionals' energies are single points on those structures, with hybrids only where the slab has a gap. A lower pose or path may exist, and only a few sorts of first reaction were searched.", "known_errors": "Such calculations failed our test of whether they predict a measured selectivity. A kinetic rule, which we fixed beforehand, turned their energies into a call of growth on one surface, on the other, or with no selectivity. It was right for 22 of 50 published cases (44%), where always saying “no selectivity” is right for 25. Of the 25 selective cases it got 6 and had 3 backwards, and it called 9 of the other 25 selective. Where all the functionals agreed it was right for 19 of 38. On 24 further cases it got 11, as does that same guess. This tests the slabs, the energies and that rule together, and says nothing of any one energy's accuracy. The simpler comparisons of rates that are given here weren't tested themselves, and neither they nor the methods' agreement should be read as a forecast of whether or where a film grows. Each surface is one small, ideal patch, which is taken to stay as it is. A rate is that of the most reactive site that was found, however scarce, so a face with few such sites can seem as reactive as one with many. Steps, grain boundaries, dirt, later reactions, the precursor's decomposition in the gas and the growth of nuclei are left out, so a ratio of first steps' rates isn't a film's selectivity. This method's transition states missed our check against measurements: r²SCAN+rVV10 put 18 of 19, mostly of small molecules on silicon and metals, lower against the gas than experiments do, and was off by 0.38 eV on average (76% of their mean size, or 3.7 decades in a rate at 250 °C), and rev-vdW-DF2 by 0.30 eV (59%). A second check judged r²SCAN+rVV10's mean errors by pass marks that we fixed beforehand. Its measurements are mostly of small molecules, and its desorptions mostly of weakly bound ones, near 200 K. The 55 free-energy barriers to desorption from metals were 22% off, mostly too high, which passes, but is no better than guessing one value for all (rev-vdW-DF2 was 30% off, mostly too low, and misses). Without Au and Ag r²SCAN+rVV10's error is 32%, which would miss. The 31 on bare oxides and graphite were 18% off, which passes (rev-vdW-DF2 was 29% off, and misses). The 20 prefactors of desorption were 1.5 decades off, mostly too high, which only just passes, but is no better than guessing one value for all. The 16 free-energy barriers to a first reaction on metals were 26% off, mostly too low, which misses (rev-vdW-DF2 was 26% off, mostly too low, and misses). The 14 free-energy barriers to a layer's decomposition on metals were 51% off, mostly too high, which misses, and is no better than guessing one value for all (rev-vdW-DF2 was 50% off, and misses). The worst was four times too high, in a perfect layer that left its fragments no free site, and 3 more layers gave no value. The 10 chances that a precursor reacts at a collision were 4.2 decades off, too high in 8, which misses, and is no better than guessing one value for all (rev-vdW-DF2 was 4.0 decades off, too high in 8, and misses). About half of those references are our estimates from the dose that saturates a face, whereas the calculation is for its best site. The 12 chances that H₂ or CH₄ reacts at a collision with a metal were 1.6 decades off, too high in 12, which passes (rev-vdW-DF2 was 1.0 decades off, too high in 10, and passes). The 43 full layers' densities were 27% off, which misses. On metals the outcome was right for 42 of 43 molecules that react on heating, and 18 of 27 that leave whole, which misses. Another 5 of its slowest cases hadn't ended. No rate was checked for a precursor of Mo, Ru or Hf, on a native oxide, or for any precursor on a layer. The TiSi₂(001) slab isn't in its lowest form. The values here count from the slab as it was prepared, unless they say otherwise. We didn't test whether a state has taken a lower form. The SiO₂ slab isn't in its lowest form. The values here count from the slab as it was prepared, unless they say otherwise.", "definitions": "Energies are electronic ones, in eV, with no zero-point term. A binding energy, a top and a reaction energy count from the surface and the molecule apart, and are negative where they lie lower. A reaction's top is its highest saddle, or what stands in for one, and its products may lie higher still. Its barrier is that top above the whole molecule's bound state, as it's given. No barrier was searched between that state and the gas or a path's start, so the desorption barrier is taken as the binding's size. A reaction's values are those of the site where its path was followed, and its product may lie lower at another. A table of the fastest reaction's rates takes each method's own fastest at each temperature. A star marks what is bound to the surface, and ·H a molecule or ligand that has taken up a hydrogen.", "rates": {"about": "Rates are by transition-state theory, from each named method's energies on r²SCAN+rVV10's structures, with a value for each temperature. The spread is the range of the methods' logarithms. rev-vdW-DF2 and optB88-vdW are close kin, so their agreement shows little. Gases are ideal, with their translation, rigid rotation, symmetry number and spin. Calculated vibrations are r²SCAN+rVV10's harmonic ones, of the whole molecule and of the surface's light atoms that it engages. A small imaginary one counts as real, and any under 50 cm⁻¹ is raised to that. Estimated vibrations come from a rule of ours, which turns a gas's rigid motions into soft vibrations and is fitted to calculated ones, so their prefactors are only typical ones. On 919 calculated states, most of them outside that fit, it misses the free energy's thermal part by 12% on average (about 13-fold in a rate at 280 °C), and by far more with bulky ligands, so it's shifted to match a like calculated state where there is one. Where H₂ meets a precursor's fragment, the estimate for a top or an added product is instead the median of the like calculated ones, which misses those by 7% on average. Every site is taken to cover 0.2 nm², to match the calculated one, to ignore its neighbours and to trap each molecule that strikes it while it's empty. Desorption follows from that by detailed balance. “At once” marks a constant over kT/h, about 10¹³ s⁻¹, where this theory fails and no spread is given. A reaction's rate is how fast an unreacted site is converted for good, if that were its only reaction. A product can fall back until its by-product leaves, or until a further step uses it up, which is assumed to take a second. Only the time that a site spends unreacted is counted, so a rate can exceed that step's. An H atom that splits off an arriving molecule on a metal is assumed not to return. The rate includes the wait for a molecule, so it can't exceed the collisions, and methods that all reach that limit may still differ on the barrier. Tunnelling, other conformers and a weakly bound molecule's free gliding are left out, so the spread isn't the whole error. These are single steps on an ideal face, and not rates of growth.", "celsius": [150, 250, 350], "pressures_Pa": {"precursor": 10, "co-reactant": 100}}, "surfaces": {"TiSi₂(001)": {"is": "bare C54-TiSi₂(001)", "note": "This four-layer slab takes a slight (2×1) distortion, which is calculated and not a measured one.", "work_function_eV": {"r²SCAN+rVV10": 3.84}}, "SiO₂": {"is": "amorphous SiO₂ with 4.1 OH per nm²", "note": "This is one patch of 1.5 nm² of one glass, whose sites differ from each other and from other patches'. It has strained small rings, and hollows about 5 Å deep.", "slab's_band_edges_from_the_vacuum_eV": {"r²SCAN+rVV10": {"highest_filled": -8.15, "lowest_empty": -1.93}, "HSE06-D3(BJ)": {"highest_filled": -9.09, "lowest_empty": -1.75}}}}, "precursor_on_the_clean_surfaces": {"TiSi₂(001)": {"cell": "1.57 nm², 96 atoms before the gas, 3×3 k-points and 510 eV", "doubts": ["Some of these results are doubtful; see the notes after them."], "whole_molecule": {"held_by": "2 bonds between its Ru and the face's Si, 1 bond between its N and the face's Ti and 1 bond between its C and the face's Ti", "shortest_distances_Å": {"its Ru to the face's Si": 2.36, "its N to the face's Ti": 2.15, "its C to the face's Ti": 2.66}, "its_most_stretched_bond": "Ru–C, by 91%", "bader_charge_of_the_bound_molecule_e": -0.98, "binding_energy_eV": {"r²SCAN+rVV10": -4.39, "rev-vdW-DF2": -4.19, "optB88-vdW": -4.32, "spread": "0.20 eV (5%)"}, "vibrations": "calculated", "desorption": {"log10_prefactor_per_second_at_250_C": 18.6, "log10_rate_constant_per_second": {"r²SCAN+rVV10": [-32.8, -22.9, -16.3], "rev-vdW-DF2": [-30.4, -21.0, -14.7], "optB88-vdW": [-32.0, -22.3, -15.8], "spread": [2.4, 1.9, 1.6]}}}, "fastest_reaction_by_r²SCAN+rVV10_at_250_C": {"equation": "Ru(EtCp)(NC₄H₄) → C₁₁H₁₂NRu* + H*, by C–H scission", "doubts": ["Some of these results are doubtful; see the notes after them."], "sort": "scission of one of its C–H bonds", "lengths_at_its_top_Å": {"C–H, parting": 1.62}, "bader_charge_of_the_gas's_atoms_at_its_end_e": -2.11, "barrier_eV": {"r²SCAN+rVV10": 1.0, "rev-vdW-DF2": 0.91, "optB88-vdW": 1.0, "spread": "0.09 eV (9%)"}, "reaction_energy_eV": {"r²SCAN+rVV10": -4.11, "rev-vdW-DF2": -3.92, "optB88-vdW": -4.04, "spread": "0.19 eV (5%)"}, "vibrations": "calculated", "log10_prefactor_per_second_at_250_C": 12.7, "notes_on_the_results": {"doubts": ["By r²SCAN+rVV10 at 250 °C its H could return within a second, so its rate holds only if that H is carried off.", "Its reaction energy is that of a lower form of the product, to which no way was calculated."]}}, "log10_rate_of_the_fastest_reaction_per_site_per_second": {"r²SCAN+rVV10": [2.5, 4.0, 4.1], "rev-vdW-DF2": [3.5, 4.1, 4.1], "optB88-vdW": [2.4, 4.0, 4.1], "spread": [1.1, 0.1, 0.0]}, "other_reactions": [{"equation": "Ru(EtCp)(NC₄H₄) → Ru(EtCp)* + NC₄H₄*", "doubts": ["Some of these results are doubtful; see the notes after them."], "r²SCAN+rVV10": {"reaction_energy_eV": -4.13}, "notes_on_the_results": {"doubts": ["At 250 °C its product mostly falls back.", "One of its bonds parts where no saddle was located, so its saddle is that of another stage."]}}], "notes_on_the_results": {"doubts": ["The bound molecule has a bond far longer than in the gas (Ru–C, by 91%), so it's only loosely called whole. Its binding, and the barriers that count from it, are those of a molecule that has already opened or partly come apart."]}}, "SiO₂": {"cell": "1.45 nm², 101 atoms before the gas, 1×1 k-points and 540 eV", "whole_molecule": {"held_by": "2 hydrogen bonds between its N and the face's H", "shortest_distances_Å": {"its N to the face's H": 1.61}, "bader_charge_of_the_bound_molecule_e": 0.1, "binding_energy_eV": {"r²SCAN+rVV10": -1.49, "rev-vdW-DF2": -1.44, "optB88-vdW": -1.76, "HSE06-D3(BJ)": -1.63, "ωB97M-V": -1.49, "spread": "0.32 eV (21%)"}, "vibrations": "calculated", "desorption": {"log10_prefactor_per_second_at_250_C": 18.8, "log10_rate_constant_per_second": {"r²SCAN+rVV10": [2.0, 5.2, 7.4], "rev-vdW-DF2": [2.6, 5.7, 7.8], "optB88-vdW": [-1.1, 2.7, 5.3], "HSE06-D3(BJ)": [0.4, 3.9, 6.3], "ωB97M-V": [2.0, 5.3, 7.4], "spread": [3.7, 3.0, 2.5]}}}, "fastest_reaction_by_r²SCAN+rVV10_at_250_C": {"equation": "O–H* + Ru(EtCp)(NC₄H₄) → O–Ru(EtCp)* + pyrrole", "doubts": ["Its rate, and any one energy for its whole equation, let the by-product leave as the product takes its settled form, which has more bonds to the face. No barrier to that was searched for, so the rate is an upper limit."], "sort": "exchange of its NC₄H₄ with the face's O–H", "lengths_at_its_top_Å": {"O–H, parting": 1.65, "H–N, forming": 1.05, "Ru–O, forming": 2.64}, "barrier_eV": {"r²SCAN+rVV10": 1.04, "rev-vdW-DF2": 1.03, "optB88-vdW": 0.98, "HSE06-D3(BJ)": 1.23, "ωB97M-V": 1.16, "spread": "0.25 eV (24%)"}, "reaction_energy_with_the_by_product_in_the_gas_eV": {"r²SCAN+rVV10": 0.42, "rev-vdW-DF2": 0.45, "optB88-vdW": 0.11, "HSE06-D3(BJ)": 0.37, "ωB97M-V": 0.42, "spread": "0.34 eV (81%)"}, "vibrations": "calculated", "log10_prefactor_per_second_at_250_C": 12.6, "notes_on_the_results": {"doubts": ["A path with a saddle 0.73 eV lower was passed over, for its poorer product or its other stages."]}}, "log10_rate_of_the_fastest_reaction_per_site_per_second": {"r²SCAN+rVV10": [-3.6, -0.5, 0.1], "rev-vdW-DF2": [-3.3, -0.7, -0.1], "optB88-vdW": [-3.1, 1.0, 2.6], "HSE06-D3(BJ)": [-4.6, -0.4, 0.3], "ωB97M-V": [-3.5, -0.5, -0.2], "spread": [1.5, 1.7, 2.8]}, "other_reactions": [{"equation": "O–H* + Ru(EtCp)(NC₄H₄) → O–Ru(NC₄H₄)* + EtCpH", "doubts": ["Its rate, and any one energy for its whole equation, let the by-product leave as the product takes its settled form, which has more bonds to the face. No barrier to that was searched for, so the rate is an upper limit.", "Some of these results are doubtful; see the notes after them."], "r²SCAN+rVV10": {"reaction_energy_with_the_by_product_in_the_gas_eV": 1.74}, "notes_on_the_results": {"doubts": ["Another proposed path, which might be lower, came to nothing in DFT."]}}]}}, "co_reactant_on_the_clean_surface": {"TiSi₂(001)": {"cell": "1.57 nm², 96 atoms before the gas, 3×3 k-points and 510 eV", "whole_molecule": {"held_by": "no bond or hydrogen bond, going by distances", "shortest_distances_Å": {"its H to the face's Ti": 2.03}, "its_most_stretched_bond": "H–H, by 6%", "bader_charge_of_the_bound_molecule_e": -0.09, "binding_energy_eV": {"r²SCAN+rVV10": -0.43, "rev-vdW-DF2": -0.39, "optB88-vdW": -0.37, "spread": "0.06 eV (14%)"}, "vibrations": "calculated", "desorption": {"log10_prefactor_per_second_at_250_C": 14.7, "log10_rate_constant_per_second": {"r²SCAN+rVV10": [10.8, 11.5, 12.0], "rev-vdW-DF2": [11.2, 11.9, 12.3], "optB88-vdW": [11.5, 12.1, 12.5], "spread": [0.7, 0.6, 0.5]}}}, "fastest_reaction_by_r²SCAN+rVV10_at_250_C": {"equation": "H₂ → H* + H*", "doubts": ["Some of these results are doubtful; see the notes after them."], "sort": "scission of its H–H bond", "lengths_at_its_top_Å": {"H–H, parting": 1.29}, "bader_charge_of_the_gas's_atoms_at_its_end_e": -1.39, "barrier_eV": {"r²SCAN+rVV10": 0.38, "rev-vdW-DF2": 0.41, "optB88-vdW": 0.44, "spread": "0.06 eV (16%)"}, "top_eV": {"r²SCAN+rVV10": -0.05, "rev-vdW-DF2": 0.02, "optB88-vdW": 0.07, "spread": "0.12 eV"}, "reaction_energy_eV": {"r²SCAN+rVV10": -0.54, "rev-vdW-DF2": -0.45, "optB88-vdW": -0.41, "spread": "0.13 eV (24%)"}, "vibrations": "calculated", "log10_prefactor_per_second_at_250_C": 12.5, "notes_on_the_results": {"doubts": ["By r²SCAN+rVV10 at 250 °C its H could return within a second, so its rate holds only if that H is carried off."]}}, "log10_rate_of_the_fastest_reaction_per_site_per_second": {"r²SCAN+rVV10": [4.7, 4.5, 4.4], "rev-vdW-DF2": [3.8, 3.8, 3.8], "optB88-vdW": [3.2, 3.3, 3.4], "spread": [1.5, 1.2, 1.0]}}}, "comparison": {"about": "These are calculated steps on ideal slabs, and no forecast of whether or where a film grows, even where the methods agree. A rule that we built on such steps called 22 of 50 published cases of selective deposition rightly (44%), where always saying “no selectivity” gets 25. What follows comes from the same states as the rates above. The precursor's uptake is how often an empty site gains it for at least a second. Where the bound molecule stays that long, every collision is assumed to count, less any that a calculated saddle before that state turns back. Otherwise it's the collisions times the chance of its likeliest reaction that leaves its central atom there. It has a range where a product can fall back or carry that atom off, or where the whole molecule, if it ignored its neighbours, would fill most sites but leaves within a second, as the further step that uses that state up takes a second or no time. Where r²SCAN+rVV10 has a by-product leave within that second, its calculated exit is the further step, and gives no range.", "log10_of_the_precursor's_uptake_on_TiSi₂(001)_over_that_on_SiO₂": {"r²SCAN+rVV10": ["0.0 to 5.6", 4.6, 4.0], "rev-vdW-DF2": ["0.0 to 5.9", 4.8, 4.2], "optB88-vdW": [0.0, "0.0 to 1.6", 1.5], "spread": [5.9, 4.8, 2.7]}, "at_250_C": "By r²SCAN+rVV10, on TiSi₂(001) the precursor binds by 4.4 eV and stays, and is assumed to be taken up at every collision, which is an upper limit, as any barrier on its way in is left out. On TiSi₂(001) its bound state already has a bond far longer than in the gas, and so is partly reacted. On SiO₂ the precursor is taken up by reacting (O–H* + Ru(EtCp)(NC₄H₄) → O–Ru(EtCp)* + pyrrole), at about 10^0 s⁻¹. On SiO₂ part of that reaction's way has no calculated top, so the rate may be too high. On SiO₂ that reaction may have an easier way than the one that is given, so the rate may be too low. Its calculated uptake is at least tenfold faster on TiSi₂(001) by r²SCAN+rVV10 and rev-vdW-DF2, but left undecided between the two by optB88-vdW. It's over 1 s⁻¹ on both by optB88-vdW."}, "run_times": {"about": "Measured hours of all the calculations that this pair draws on, most of which other records share. A card is a GPU.", "programs": ["dft", "dft", "PET-MAD-S 1.6.0", "dft-python", "simple-dftd3 1.7"], "r²SCAN+rVV10": {"core_hours": 928.72}, "rev-vdW-DF2": {"core_hours": 37.04}, "optB88-vdW": {"core_hours": 41.2}, "HSE06-D3(BJ)": {"core_hours": 53.7}, "ωB97M-V": {"core_hours": 298.14, "card_hours": 0.01}, "searches, and other runs": {"core_hours": 371.32, "card_hours": 0.15}}}